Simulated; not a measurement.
{"formula": "Ca5MgZn", "space_group": "P4/mmm", "property": "optical response and colour of a metal", "method": {"name": "r²SCAN", "program": "dft", "known_error": "In our tests on 21 metals, its reflectance near 633 nm missed the measured one by 4 percentage points in the median, but by 19 to 28 in copper, TiN and AuAl₂, and in an earlier test by 38 in VN."}, "notes": ["The spectrum is that of independent particles, without local fields or spin–orbit coupling. The free electrons' damping isn't calculated, but taken as 0.1 eV. The transitions between bands are smeared by 0.1 eV, and their lifetimes, which would smooth peaks and dips, are left out.", "A reflectance is a flat surface's at normal incidence, and the colour is that of its mirror reflection in daylight. They and ε are means over polarisations. The film is free-standing and has that mean ε, and the sunlight is AM1.5G. The sphere is far smaller than the wavelength, and a value for a range is a mean over photon energy.", "These are the figures of the magnetic order that is given, and can change much with that order. The plasma energy and colour can be far off if the moments are false.", "The lowest plasmon is taken as the first energy at which ε₁ rises through zero with an ε₂ under 2, or under 5 if that zero is sharp. The strongest peak of energy loss can lie far higher. Over 8 eV ε₁ often grazes zero, so the plasmon can be many eV wide, and another zero could have counted. Its energy hasn't been tested against measurement.", "The remaining notes are on the crystal's structure and ground state.", "r²SCAN can give a metal moments that are too large, or that the real one lacks, and can choose the wrong order."], "structure": {"cell": {"a": 5.185, "c": 9.057}, "sites": [["Ca", "1a", 0, 0, 0], ["Ca", "4i", 0, 0.5, 0.3043], ["Mg", "1c", 0.5, 0.5, 0], ["Zn", "1b", 0, 0, 0.5]], "relaxed_in": "r²SCAN", "starting_structure": "a calculated one from the Alexandria database"}, "values": {"unscreened_plasma_energy_of_free_electrons_eV": 2.95, "least_unscreened_plasma_energy_over_polarisations_eV": 2.48, "polarisation_of_plasmon_and_onset": "across c", "lowest_plasmon_eV": 9.37, "interband_onset_eV": null, "reflectance_percent": {"450 nm": 54, "550 nm": 67, "633 nm": 72, "650 nm": 72}, "permittivity_at_633_nm": {"ε1": -9.6, "ε2": 6.8}, "interband_ε2": {"0.5 eV": 66, "0.75 eV": 35, "1 eV": 29, "1.25 eV": 24, "1.5 eV": 15, "2 eV": 6.3, "3 eV": 3.0, "5 eV": 3.2}, "plasmonic_quality_−ε1/ε2_at_633_nm": 1.4, "colour_CIELAB": {"L*": 85, "a*": -2, "b*": 11, "C*": 11}, "sunlight_absorbed_by_an_opaque_piece_percent": 33, "daylight_through_a_10_nm_film_percent": 53, "width_of_hyperbolic_range_eV": 0.0, "absorption_of_a_small_sphere_in_water_um2_per_um3": {"400 to 700 nm": 53, "700 to 1350 nm": 6.0}, "mean_interband_ε2_from_800_to_2500_nm": 31}, "ground_state": {"method": "r²SCAN", "program": "dft", "energy_above_hull_meV_per_atom": 68, "magnetic_order": "ferromagnetic"}, "notes_on_the_results": {"notes": ["The free electrons' plasma energy is 2.95 eV (3.2 across c and 2.5 along c). The plasmon is given for light polarised across c, where the crystal conducts best. With the transitions between bands, the lowest plasmon lies at 9.37 eV, where that polarisation's ε₁ rises through zero and ε₂, with the free electrons' part, is 0.28.", "Up to 8 eV, the mean ε₂ of the transitions between bands has a local peak of 2.6 at 6.1 eV. For light polarised across c, the ε₂ of the transitions between bands is already over 1 at 0.3 eV, the lowest energy that is looked at, so no onset is given. A clear window, in which it stays under 1 just above the plasmon, is looked for only where the plasmon lies under 5 eV.", "At 633 nm, depending on the polarisation, it reflects 70% across c and 76% along c, a contrast of 6 points.", "Between 0.5 and 5 eV, a small sphere of it in water absorbs with its most prominent peak at 3.00 eV, where its cross-section for each volume is 91 μm² per μm³ and ε is −2.8 + 3.2i for the polarisation that absorbs most. The sphere's plasmon needs ε₁ near −3.5 and a small ε₂."]}, "run_times": {"this_property": ["r²SCAN single point with independent-particle optics (7 atoms, 392 k-points, 196-point k-mesh for the optics, 128 bands, k·p interpolation between the k-points, spin-polarised): 2.5 min on 4 vCPUs (AMD EPYC)."]}}